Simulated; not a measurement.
{"formula": "EuTaO4", "space_group": "P2/c", "property": "lattice thermal conductivity", "of": {"temperature_K": 300}, "method": {"name": "the phonons' Boltzmann equation with three-phonon, four-phonon and isotope scattering but none by spins, and wave-like tunnelling between branches, on forces from r²SCAN", "program": "The DFT code, phono3py 4.13 and FourPhonon 1.3, with our own scripts for the force constants", "known_error": "In our test of r²SCAN near 300 K on 44 crystals that are bonded in three dimensions, it lay typically 13% above single crystals' measured values and 50% above polycrystals', and one in ten was off by a factor of 2. None of those was a metal or a magnet, or held hydrogen."}, "notes": ["The crystal is taken as perfectly ordered, and any mixing of its elements on one kind of site, as in a solid solution, would usually lower the conductivity, and greatly if their masses differ widely.", "The conductivity is a mean over directions, for the perfect lattice as it is at 0 K, whether or not that survives to this temperature.", "The force constants were fitted to the forces in 118 randomly displaced supercells, with Born charges found by perturbation theory with PBEsol+U, on the crystal as relaxed in that, with a U of 8.8 eV on Eu.", "The forces are those of the antiferromagnetic state that was calculated, at 0 K. Heat that the spins carry is left out, and so is their scattering of phonons. That scattering would lower the lattice's part, above all where the spins are disordered. In our test at 300 K, MnF₂, MnO and MnTe, and NiO and Fe₂O₃ with a U, came out at 0.7 to 1.4 times their measured conductivities, but Cr₂O₃ at 3.4 times.", "The strongest bonds set the cubic forces' share, which says little of a loosely held atom.", "The carriers' medians are weighted by the heat that each mode carries, and that of the free path needn't be the product of the other two. These medians follow whichever modes still carry the heat, so more scattering can raise them.", "Branches are counted from the lowest at each wavevector.", "The phonons' mesh has 729 wavevectors, and a listed mode's share of the heat is that of all its equivalent wavevectors together. The modes nearest Γ also stand for the longer waves that the mesh misses, so their shares, and those of the lowest frequencies, depend on the mesh.", "Tunnelling between branches is in the conductivity, and is left out of the shares of the heat and of the medians.", "The heat capacity and the diffusivity too are the vibrations' alone.", "Wavevectors q are in the reciprocal axes of the conventional cell.", "The values leave out spin–orbit coupling.", "The remaining notes are on the crystal's structure and ground state.", "r²SCAN puts Eu's filled 4f levels too high, which narrows the gap of a compound of divalent Eu or closes it, and its volume can be 5% too small. It also binds trivalent Eu too weakly, by about 0.6 eV for each Eu atom beyond its usual error, in our test against measurement.", "Beside the open 4f shell of trivalent Ce, Eu or Yb, the gap in r²SCAN usually opens at the 4f levels, and was 4 to 8 times too narrow in our tests on five oxides.", "With spin–orbit coupling a gap in r²SCAN is usually too narrow, so it needn't be nearer the real one than the gap without.", "r²SCAN can choose the wrong magnetic order, or give one to a crystal that really has none."], "caution": "The crystal's structure or ground state is in some doubt; see the notes after the results.", "values": {"conductivity_W_per_m_K": 7.4, "conductivity_by_axis_W_per_m_K": {"a": 7.9, "b": 5.7, "c": 8.5}, "principal_conductivities_W_per_m_K": [5.7, 7.7, 8.9], "isotopically_pure_conductivity_W_per_m_K": 7.4, "conductivity_in_100_nm_grains_W_per_m_K": 4.9, "conductivity_by_axis_within_one_100_nm_grain_W_per_m_K": {"a": 5.1, "b": 3.9, "c": 5.6}, "frequency_below_which_heat_is_carried_in_100_nm_grains_cm-1": {"50%": 83, "90%": 345}, "percent_of_heat_by_the_lowest_three_branches_in_100_nm_grains": 60, "lattice_thermal_diffusivity_mm2_per_s": 2.9, "isochoric_heat_capacity_MJ_per_m3_K": 2.52, "heat_carriers": {"median_free_path_nm": 35, "median_speed_km_per_s": 2.7, "median_lifetime_ps": 12, "percent_of_heat_capacity_that_carries_half_the_heat": 1.1}, "frequency_below_which_heat_is_carried_cm-1": {"50%": 62, "90%": 250}, "percent_of_heat_by_frequency_cm-1": {"0 to 50": 40, "50 to 100": 33, "100 to 150": 12, "150 to 200": 3, "200 to 250": 1, "250 to 300": 2, "300 to 350": 2, "350 to 400": 2, "over 400": 5}, "percent_of_heat_by_branch": {"1": 20, "2": 28, "3": 25, "4": 3, "5": 3, "6": 2, "7 to 36": 20}, "modes_that_carry_the_most_heat": [{"branch": 3, "at": "q = (1/9, 0, 0)", "equivalent_wavevectors": 2, "frequency_cm-1": 42, "speed_km_per_s": 5.8, "lifetime_ps": 72, "percent_of_heat": 4.8}, {"branch": 3, "at": "q = (0, 0, 1/9)", "equivalent_wavevectors": 2, "frequency_cm-1": 41, "speed_km_per_s": 5.7, "lifetime_ps": 60, "percent_of_heat": 3.8}, {"branch": 2, "at": "q = (1/9, 0, −1/9)", "equivalent_wavevectors": 2, "frequency_cm-1": 30, "speed_km_per_s": 2.9, "lifetime_ps": 130, "percent_of_heat": 1.9}, {"branch": 3, "at": "q = (0, 1/9, 1/9)", "equivalent_wavevectors": 4, "frequency_cm-1": 50, "speed_km_per_s": 5.1, "lifetime_ps": 19, "percent_of_heat": 1.6}, {"branch": 2, "at": "q = (0, 1/9, 0)", "equivalent_wavevectors": 2, "frequency_cm-1": 20, "speed_km_per_s": 3.0, "lifetime_ps": 97, "percent_of_heat": 1.6}, {"branch": 3, "at": "q = (0, 1/9, 0)", "equivalent_wavevectors": 2, "frequency_cm-1": 31, "speed_km_per_s": 4.6, "lifetime_ps": 36, "percent_of_heat": 1.4}, {"branch": 2, "at": "q = (0, 1/9, 1/9)", "equivalent_wavevectors": 4, "frequency_cm-1": 30, "speed_km_per_s": 3.1, "lifetime_ps": 46, "percent_of_heat": 1.4}, {"branch": 2, "at": "q = (1/9, 1/9, 0)", "equivalent_wavevectors": 4, "frequency_cm-1": 29, "speed_km_per_s": 2.9, "lifetime_ps": 48, "percent_of_heat": 1.4}], "heat_capacity_weighted_anharmonic_linewidth_percent_of_frequency": 1.7, "cubic_forces_at_classical_thermal_displacements_percent_of_harmonic": 15, "four_phonon_percent_of_heat_carrying_phonons_scattering": 4, "tunnelling_percent_of_conductivity": 4}, "structure": {"cell": {"a": 5.193, "b": 5.51, "c": 5.362, "beta": 96.54}, "sites": [["Eu", "2e", 0, 0.2358, 0.25], ["Ta", "2f", 0.5, 0.6925, 0.25], ["O", "4g", 0.2563, 0.0855, 0.6035], ["O", "4g", 0.2722, 0.4391, 0.9913]], "relaxed_in": "r²SCAN", "starting_structure": "a calculated one from the Materials Project"}, "ground_state": {"method": "r²SCAN", "program": "dft", "energy_above_hull_meV_per_atom": 0, "magnetic_order": "antiferromagnetic", "kind_of_order_is_decided_in_this_method": false}, "notes_on_the_results": {"notes": ["The direction of the lowest principal value lies along b.", "The conductivity would be 4% higher without four-phonon scattering, and unchanged in the relaxation-time approximation.", "Our own correction for the longest sound waves, which phono3py's mesh samples poorly, gives 13% of the conductivity.", "The grains' walls are taken to scatter every phonon. The conductivity in grains includes 0.29 W/(m K) of tunnelling, which was calculated again with the walls' scattering added to the modes' widths. The values by axis within one grain include tunnelling.", "Tunnelling isn't calculated again for the mean values without four-phonon scattering and with one isotope of each element, but is held at 0.29 W/(m K).", "By the fitted force constants, the lowest optical mode at Γ is 110 cm⁻¹, with 54% of its kinetic energy on Ta and 43% on Eu; and the lowest mode of the waves that double the cell, at q = (0, 1/2, 0), is 71 cm⁻¹, with 55% of its kinetic energy on Ta and 35% on Eu. A mode can be low because its atoms are heavy, so these shares needn't show which atom is held most loosely.", "A separate calculation of its harmonic spectrum, by frozen waves, found no imaginary mode at its own wavevectors.", "The remaining notes are on the crystal's structure and ground state.", "Its Eu has a moment of about 6 μB, which marks it as trivalent, or nearly so. The real trivalent ion has no moment in its ground state, since its orbital moment, which is left out here, cancels its spin. r²SCAN also puts its one empty majority-spin 4f level at or just above the Fermi level, which closes any real gap or makes it far too narrow.", "The magnetic order is undecided, since the lowest states are too close to rank with confidence.", "The gap depends on the order: in r²SCAN and on the same k-points, another state, with a net moment of 6.0 μB per formula unit, has a gap that is 0.19 eV narrower."]}, "run_times": {"this_property": ["Drawing of randomly displaced supercells: 2 s on 4 vCPUs (AMD EPYC).", "r²SCAN single point, 122 runs (spin-polarised): from 12 s (36 atoms, 18 k-points) to 49 s (60 atoms, 18 k-points) on 16 vCPUs (AMD EPYC), summing to 60 min.", "PBEsol+U single point, 5 runs (12 atoms, spin-polarised): from 13 s (36 k-points, light settings) to 60 s (280 k-points) on 4 vCPUs (AMD EPYC), summing to 2.1 min.", "PBEsol+U search for the lowest filling of the orbitals, 2 runs (12 atoms, 3×3×3 k-mesh, spin-polarised, light settings): 12 to 64 s each on 4 vCPUs (AMD EPYC).", "PBEsol+U relaxation (12 atoms, 60 k-points, spin-polarised, 6 steps): 40 s on 4 vCPUs (AMD EPYC).", "PBEsol+U single point with band energies, 2 runs (12 atoms, 280 k-points, spin-polarised): 19 s (bands at 19 k-points) and 27 s (bands at 147 k-points) on 16 vCPUs (AMD EPYC).", "PBEsol+U DFPT permittivity and Born charges with their ground state (12 atoms, 96 k-points, 384-point k-mesh for the field's response in a reduced basis, 1,280-point k-mesh for the sum of the electric susceptibility, spin-polarised): 4.7 min on 16 vCPUs (AMD EPYC).", "phono3py and FourPhonon, phonon Boltzmann transport with three-phonon scattering and randomly sampled four-phonon processes, after a fit of force constants to given forces (12 atoms, 729 three-phonon q-points): 9.4 min on 16 vCPUs (AMD EPYC).", "Together these used 20 vCPU-hours."]}}